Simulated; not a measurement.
{"formula": "SrSb2", "space_group": "P2_1/m", "property": "plasma frequency and Fermi velocity", "method": {"name": "r²SCAN+rVV10", "program": "The DFT code and BoltzTraP2 26.3.1", "known_error": "In our tests on 28 metals, its plasma frequencies missed the measured ones by 13% in the median and were mostly too high, most of all in the magnets Fe and FeSn, at 1.7 and 2.6 times the measured."}, "caution": "Some of these results are doubtful; see the notes after them.", "values": {"plasma_frequency_eV": null, "rms_fermi_velocity_1e5_m_per_s": null, "resistivity_times_mean_free_path_1e-16_ohm_m2": null}, "structure": {"cell": {"a": 4.907, "b": 4.296, "c": 9.225, "beta": 100.89}, "sites": [["Sr", "2e", 0.1014, 0.25, 0.2143], ["Sb", "2e", 0.4372, 0.25, 0.8908], ["Sb", "2e", 0.6883, 0.25, 0.4808]], "relaxed_in": "r²SCAN+rVV10", "starting_structure": "a calculated one from the Materials Project"}, "ground_state": {"method": "r²SCAN+rVV10", "program": "dft", "energy_above_hull_meV_per_atom": 0, "magnetic_order": "none"}, "notes_on_the_results": {"notes": ["BoltzTraP2 interpolated the bands from 2168 irreducible k-points. The sums over the Fermi surface are at 300 K, without spin–orbit coupling. The plasma frequency is Drude's, unscreened. All electrons are taken to have one mean free path λ, which isn't calculated. Correlations that make electrons heavier are left out. The figures below failed a check, so they are only a guide, and aren't given as values.", "The plasma frequency is 0.33 eV along b, 0.33 at 4° from the normal to the bc plane and 0.18 at 4° from c, with a root mean square of 0.29. The root-mean-square velocity is 2.61 × 10⁵ m/s.", "The resistivity times λ is 1300 × 10⁻¹⁶ Ω m² at 4° from the normal to the bc plane, 1500 along b and 3700 at 4° from c, with a harmonic mean of 1700. A product of over 999 isn't given as a value, since it is only rough, and the k-mesh's noise can make it far too low.", "These figures aren't settled: between the two densest k-meshes that were used, the lowest, the middle and the highest plasma frequency differ by 0.02, 0.03 and 0.06 eV, and their root mean square by 14%.", "A plasma frequency under 0.2 eV may be mostly the k-mesh's noise.", "These figures fail our check of the slopes at some points, where the interpolated ones are about 30% too shallow.", "The remaining notes are on the crystal's structure and ground state.", "Learned potentials relaxed some other structures of this formula and put them higher, and DFT didn't calculate them, so one may still be lower.", "The ground state's bands, in r²SCAN+rVV10, touch or overlap only slightly, and that functional can close a real gap."]}, "run_times": {"this_property": ["r²SCAN+rVV10 single point with band energies, 7 runs (6 atoms, 147 k-points): from 4 s (bands at 116 k-points) to 33 s (bands at 2,168 k-points) on 16 vCPUs (AMD EPYC), summing to 97 s.", "BoltzTraP2, band interpolation and Boltzmann transport, 4 runs (6 atoms): from 2 s (4 bands, 116 irreducible k-points) to 16 s (5 bands, 2,168 irreducible k-points) on 4 vCPUs (Intel Xeon), summing to 25 s.", "Together these used 28 vCPU-minutes."]}}